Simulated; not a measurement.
{"formula": "MgCd3S4", "space_group": "P-43m", "property": "point defect", "of": {"defect": "Mg on Cd's site"}, "method": {"name": "HSE06 supercell at one k-point, with the atoms held where r²SCAN+rVV10 left them after a search in PBEsol, and corrected for its size", "program": "VASP 6.6.1, with our DFT code for the band gap and the permittivities, and pydefect 0.10.1 for the correction", "known_error": "This sort of defect wasn't checked systematically, but donors' levels deeper than 0.1 eV were 0.3 eV from measured ones on average, and anion vacancies' 0.5 eV."}, "notes": ["Charges from +2 to −2 were calculated, in a supercell of 48 atoms whose images lie 10.0 Å apart. There, at one mean-value k-point, away from Γ, VASP relaxed 16 defect structures with PBEsol, and then, with r²SCAN+rVV10, the best at each charge that the defect held. A relaxation stops, often at its first step in the second functional, once it is predicted to gain under 4 meV more in the first or 8 meV in the second, and that gain is counted. One that runs out of steps may have up to 50 meV left. The size correction (after Kumagai and Oba) uses a static permittivity of 8.1.", "VASP then ran HSE06 on one of the defect's structures and on the perfect cell, with the atoms held. Those are the states that were stable in r²SCAN or might become so, and the hybrid hasn't tested any other charge. The valence-band top is the perfect cell's highest level, moved by r²SCAN's step from its k-point to the true top, and the gap of 2.7 eV is HSE06's by our DFT code.", "An electron that might trap itself beside it wasn't sought. Only the nearest neighbours are listed, so longer bonds may be left out.", "The remaining notes are on the crystal's structure and ground state.", "The gap in r²SCAN+rVV10 is typically 20 to 30% too narrow, by our tests."], "caution": "Some of these results are doubtful; see the notes after them.", "values": {"host_band_gap_eV": 2.7, "stable_charges": [0], "transition_levels": []}, "structure": {"cell": {"a": 5.798}, "sites": [["Mg", "1a", 0, 0, 0], ["Cd", "3c", 0, 0.5, 0.5], ["S", "4e", 0.2435, 0.2435, 0.2435]], "relaxed_in": "r²SCAN+rVV10", "starting_structure": "a calculated one from the Alexandria database"}, "ground_state": {"method": "r²SCAN+rVV10", "program": "our DFT code", "energy_above_hull_meV_per_atom": 17, "magnetic_order": "none"}, "notes_on_the_results": {"notes": ["The defect is neutral at every Fermi level, with no level found in the gap. No positive state was found to be stable in the gap. No negative state was found to be stable in the gap.", "Counting from the valence-band top, the study from r²SCAN+rVV10's energies, in the same gap, has no level in the gap.", "At a charge of 0, it has 4 S at 2.46 Å, where Cd had 4 S at 2.53 Å.", "HSE06 often makes so wide a gap too narrow, by a few tenths of an eV or, in the widest, by over 2 eV, so levels may lie further from one edge or both than is given, and one just inside the true gap may be missed."]}, "run_times": {"this_property": ["Our DFT code, r²SCAN single point, 2 runs (8 atoms): 6 s (54 k-points) and 8 s (256 k-points) on 4 vCPUs (AMD EPYC).", "Our DFT code, r²SCAN single point with band energies, 3 runs (8 atoms): from 7 s (54 k-points, bands at 2 k-points) to 9 s (54 k-points, bands at 19 k-points) on 4 vCPUs (AMD EPYC), summing to 24 s.", "Our DFT code, HSE06 single point (8 atoms, 54 k-points): 14 s on 16 vCPUs (AMD EPYC).", "Our DFT code, r²SCAN DFPT Γ-point phonons, permittivity and Born charges with their ground state (8 atoms, 5×5×5 k-mesh, further k-points of its own for the field's response): 25 s on 16 vCPUs (AMD EPYC).", "pydefect, finite-size charge corrections, 17 runs: 2 to 3 s each on 4 vCPUs (AMD EPYC), summing to 37 s.", "Its runs, timed or not, include those on the perfect crystal, and the semilocal search for the defect's structures."]}}